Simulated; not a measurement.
{"formula": "Cm4Zr3TiO14", "space_group": "R-3m", "property": "relaxed structure and formation energy", "method": {"name": "r²SCAN", "program": "dft", "known_error": "On compounds of Pa to Cm in our tests, with or without rVV10, it missed over 50 measured formation enthalpies by 0.07 to 0.08 eV per atom and 147 volumes by 2.2% on average."}, "notes": ["DFT took every step of the relaxation. No distortion of lower symmetry was looked for, except any that an order of spins or orbitals brings, so the crystal may be unstable against one.", "The values with spin–orbit coupling rest on a further run, with no atom moved and the spins started along c. All the others leave it out. With Pa to Cm we haven't tested the coupling's effect on the formation energy against measurement, and it can differ much between functionals and between programs.", "The hull is built from a list of measured and predicted phases of these elements, in the same method. Most of those were relaxed by a learned potential and then loosely by DFT, which in a few left the potential's cell as it was.", "In our tests the cohesive energies of 22 transition metals missed by 0.4 eV per atom on average, and a compound carries its elements' errors in proportion.", "In our tests the cohesive energies of Th to Cm missed by up to 1 eV per atom.", "The density takes Cm's mass number as 247.", "A label such as Cm1 counts that element's sites, in the structure's order.", "Our list of phases has no other structure of this formula, so none was compared.", "Nearly all the compounds of Cm from which the hull is built are copies of like elements' compounds, so a missing competing phase is likelier than usual.", "Curium has no stable isotope, so this crystal is radioactive.", "The gap in r²SCAN is typically 20 to 30% too narrow, by our tests.", "With spin–orbit coupling a gap in r²SCAN is usually too narrow, so it needn't be nearer the real one than the gap without.", "r²SCAN can choose the wrong magnetic order, or give one to a crystal that really has none."], "structure": {"cell": {"a": 7.48, "c": 18.34}, "sites": [["Cm", "3a", 0, 0, 0], ["Cm", "9d", 0.5, 0, 0.5], ["Zr", "9e", 0.5, 0, 0], ["Ti", "3b", 0, 0, 0.5], ["O", "6c", 0, 0, 0.1258], ["O", "18h", 0.1313, 0.8687, 0.4447], ["O", "18h", 0.1406, 0.8594, 0.698]], "relaxed_in": "r²SCAN", "before_relaxation": {"source": "a guess, made by putting other elements into another crystal's structure, with its cell estimated from like compounds, by learned potentials and a fit to DFT's volumes", "space_group": "R-3m", "cell": {"a": 7.487, "c": 18.329}, "sites": [["Cm", "3a", 0, 0, 0], ["Cm", "9d", 0.5, 0, 0.5], ["Zr", "9e", 0.5, 0, 0], ["Ti", "3b", 0, 0, 0.5], ["O", "6c", 0, 0, 0.126], ["O", "18h", 0.1314, 0.8686, 0.445], ["O", "18h", 0.1409, 0.8591, 0.6979]]}}, "values": {"formation_energy_eV_per_atom": -3.614, "energy_above_hull_meV_per_atom": 11, "cohesive_energy_eV_per_atom": 7.1, "band_gap_eV": 2.67, "gap_is_direct": false, "least_direct_gap_eV": 2.77, "density_g_per_cm3": 8.6, "volume_Å3_per_atom": 13.47, "magnetic_order": "ferrimagnetic", "kind_of_order_is_decided_in_this_method": true, "net_moment_μB_per_formula_unit": 0.0, "formation_energy_with_spin_orbit_eV_per_atom": -3.598, "band_gap_with_spin_orbit_eV": 2.26, "dimensions_of_bonding": 3, "is_polar": false, "nearest_neighbours_Å": {"Ti–O": 1.98, "Zr–O": 2.09, "Cm–O": 2.29}, "neighbours": {"Cm1 and Cm2": "8 O at 2.29 to 2.62 Å", "Zr": "6 O at 2.09 Å [ZrO₆ octahedron, angles 82 to 98°]", "Ti": "6 O at 1.98 Å [TiO₆ octahedron, angles 84 to 96°]", "O1": "4 Cm (3 at 2.29 and 1 at 2.31 Å)", "O2": "1 Ti at 1.98 Å, 1 Zr at 2.09 Å (Ti–O–Zr 133°) and 2 Cm at 2.62 Å", "O3": "2 Zr at 2.09 Å (127° apart) and 2 Cm at 2.51 and 2.56 Å"}, "shortest_distances_of_other_pairs_Å": {"Cm–Cm": 3.74, "Cm–Zr": 3.74, "Cm–Ti": 3.74, "Zr–Zr": 3.74, "Zr–Ti": 3.74}, "lowest_mixture_of_other_formulas": [{"formula": "Cm2Zr2O7", "space_group": "Fd-3m", "share_of_atoms": 0.75, "formation_energy_eV_per_atom": -3.662, "structure_is_by_analogy": true}, {"formula": "Cm2Ti2O7", "space_group": "P2_1", "share_of_atoms": 0.25, "formation_energy_eV_per_atom": -3.513, "structure_is_by_analogy": true}], "energy_above_that_mixture_meV_per_atom": 11}, "notes_on_the_results": {"notes": ["Through its 8 O, Cm1 shares edges with 6 Cm and 6 Zr. Through its 8 O, Cm2 shares edges with 6 Cm, 4 Zr and 2 Ti. Through its 6 O, Zr shares edges with 6 Cm, and corners with 4 Zr (Zr–O–Zr 127°) and 2 Ti. Through its 6 O, Ti shares edges with 6 Cm, and corners with 6 Zr.", "The formation energy is relative to antiferromagnetic distorted double hcp Cm, ω-Zr (lower in r²SCAN than its usual form), ω-Ti (lower in r²SCAN than its usual form) and O₂ molecules.", "The relaxed crystal is itself among the listed phases, one built by analogy with a form of Nd₄Zr₃TiO₁₄.", "Its opposed Cm moments are equal, as in an antiferromagnet, and it counts as ferrimagnetic only because no symmetry relates their sites.", "The band gap is indirect, from the zone-boundary point k = (0, 0.5, 1) to Γ. Both edges of the gap belong to the spin of the negative moments. The least direct gap within one spin lies at Γ. Here k is in the reciprocal axes of the conventional cell."]}, "run_times": {"relaxation_and_ground_state": ["r²SCAN single point, 7 runs (spin-polarised): from 34 s (22 atoms, 3×3×3 k-mesh, light settings) to 69 s (44 atoms, 16 k-points, light settings) on 4 vCPUs (Intel Xeon), summing to 5.6 min.", "r²SCAN single point, 6 runs (spin-polarised): from 27 s (44 atoms, 16 k-points, light settings) to 1.8 min (44 atoms, 64 k-points) on 16 vCPUs (Intel Xeon), summing to 4.7 min.", "r²SCAN relaxation (22 atoms, 3×3×3 k-mesh, spin-polarised, 4 steps): 27 s on 16 vCPUs (Intel Xeon).", "r²SCAN single point with band energies, 3 runs (22 atoms, spin-polarised): from 24 s (3×3×3 k-mesh, bands at 14 k-points) to 80 s (128 k-points, bands at 69 k-points) on 16 vCPUs (Intel Xeon), summing to 2.6 min.", "r²SCAN+SOC single point with band energies, 2 runs (22 atoms, 3×3×3 k-mesh): 2.7 min (bands at 14 k-points) and 16 min (with a search for the band edges over many further k-points) on 16 vCPUs (Intel Xeon).", "Together these used 7.3 vCPU-hours."]}}